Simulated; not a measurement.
{"formula": "CaV2O5", "space_group": "Pmmn", "property": "magnetic ordering temperature, exchange couplings and magnons", "method": {"name": "r²SCAN+U (U = 1 eV on V) fit to collinear orders' energies, with a classical Monte Carlo", "program": "The DFT code and UppASD 6.0.2", "known_error": "On oxides and fluorides with a U it was mostly too low, and came within a quarter of the measured ordering temperature for 7 of 9 in our first test but only 1 of 11 in a second, where it gave 0.1 to 2 times the measured one, and it was far too high for a ferromagnetic iodide."}, "notes": ["These values belong to the calculated collinear order, which may well not be the real one, and another order would have others.", "The couplings are from the energies of collinear orders, with the relaxed crystal held. 14 runs were made, in cells of up to 32 atoms. The k-meshes have 24 to 48 points.", "The model leaves out anisotropy, which can hold a collinear order against a small gain.", "The Curie–Weiss temperature is much rougher than an ordering temperature, and can have the wrong sign where couplings compete.", "A coupling's neighbours are the number of such pairs that an atom of its first site has, on average.", "With the same couplings, quantum spins S would have mean-field and Curie–Weiss temperatures (S + 1)/S times as large as these classical ones.", "With a U the couplings and magnons may still be too strong. Classical spins order too low, which can hide that in the temperature.", "The remaining notes are on the crystal's structure and ground state.", "r²SCAN+U can choose the wrong magnetic order, or give one to a crystal that really has none.", "A U can give moments to a compound with one d electron that really has none, as it does the metal SrVO₃, and VO₂, whose ions really pair."], "caution": "Some of these results are doubtful; see the notes after them.", "values": {"neel_temperature_K": null, "mean_field_temperature_K": null, "curie_weiss_temperature_K": -36, "model_keeps_the_order": false, "magnon_bandwidth_meV": null, "mean_spins_with_what_they_induce_μB": {"V": 1.0}, "chief_couplings": [{"pair": "V–V", "distance_Å": 3.04, "neighbours": 2, "spins": "parallel", "J_meV": 5.5}, {"pair": "V–V", "distance_Å": 3.48, "neighbours": 1, "spins": "opposed", "J_meV": -14.9}, {"pair": "V–V", "distance_Å": 3.57, "neighbours": 2, "spins": "parallel", "J_meV": -2.3}, {"pair": "V–V", "distance_Å": 4.98, "neighbours": 2, "spins": "opposed", "J_meV": -0.43}]}, "structure": {"origin_choice": 2, "cell": {"a": 3.57, "b": 11.334, "c": 4.94}, "sites": [["Ca", "2a", 0.25, 0.25, 0.1527], ["V", "4e", 0.25, 0.5966, 0.3876], ["O", "2b", 0.25, 0.75, 0.546], ["O", "4e", 0.25, 0.0745, 0.4645], ["O", "4e", 0.25, 0.624, 0.0597]], "relaxed_in": "r²SCAN+U (U = 1 eV on V)", "starting_structure": "a calculated one from the Materials Project"}, "measured": ["Measurements find no magnetic order, by magnetisation and electron spin resonance (with a spin-singlet ground state; Onoda and Nishiguchi, Journal of Solid State Chemistry, 1996)."], "ground_state": {"method": "r²SCAN+U", "program": "dft", "energy_above_hull_meV_per_atom": 0, "magnetic_order": "antiferromagnetic"}, "notes_on_the_results": {"notes": ["They are fitted to E = −Σ J e·e over pairs of unit vectors, so a positive J favours parallel spins. There are 7 couplings, out to 6.0 Å, which take in those of longer bonds. Of the couplings, 3 are too small to tell from none, and taken as none. The fit has no separate term for one bond within that reach. The fit misses the energies by 0.13 meV per spin, where those energies span 27 meV per spin.", "All of one atom's couplings add up to: V +22.2 meV. In such a sum each counts as positive where it favours this order. In the model, parallel spins lie 16 meV per spin above this order, with the structure held.", "Cooled in UppASD, the model ends in a spiral or canted state, 0.27 meV per spin below this order. That gain is 2.3% of the cooled state's energy. In that state the V–V pairs at 3.04 Å that are parallel in this order have a mean cosine of +0.71, and the V–V pairs at 3.57 Å that are parallel in this order have a mean cosine of 0.00.", "In a classical Monte Carlo (UppASD) the cooled state orders at 13 K, against 88 K in mean field. Since that state isn't the collinear order that was calculated, neither of its temperatures is given as a value. Its layers or chains are hardly coupled, or their couplings cancel, and a lone layer or chain of such spins never quite orders. So the Monte Carlo's figure is only an estimate: the temperature at which the order spreads across the finite sample that was simulated, or across one of its layers. Whether and where the real crystal orders would depend on its anisotropy and on quantum fluctuations, which are left out."]}, "run_times": {"this_property": ["r²SCAN+U single point, 11 runs (spin-polarised): from 14 s (16 atoms, 48 k-points) to 42 s (32 atoms, 24 k-points) on 4 vCPUs (AMD EPYC), summing to 6.4 min.", "r²SCAN+U single point, 3 runs (32 atoms, 24 k-points, spin-polarised): 16 to 22 s each on 16 vCPUs (AMD EPYC), summing to 59 s.", "UppASD, classical Heisenberg Monte Carlo temperature scan with the model's ground state (4 spins and 14 couplings per cell, supercells of some thousands of spins): 2.9 min on 16 vCPUs (AMD EPYC).", "Together these used 87 vCPU-minutes."]}}